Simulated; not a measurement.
{"formula": "Y4SnTe3", "space_group": "I4/mmm", "property": "plasma frequency and Fermi velocity", "method": {"name": "r²SCAN+rVV10", "program": "The DFT code and BoltzTraP2 26.3.1", "known_error": "In our tests on 28 metals, its plasma frequencies missed the measured ones by 13% in the median and were mostly too high, most of all in the magnets Fe and FeSn, at 1.7 and 2.6 times the measured."}, "notes": ["BoltzTraP2 interpolated the bands from 288 irreducible k-points. The sums over the Fermi surface are at 300 K, without spin–orbit coupling. The plasma frequency is Drude's, unscreened. All electrons are taken to have one mean free path λ, which isn't calculated. Correlations that make electrons heavier are left out."], "values": {"plasma_frequency_eV": 4.1, "rms_fermi_velocity_1e5_m_per_s": 7.04, "resistivity_times_mean_free_path_1e-16_ohm_m2": 21.1, "lowest_plasma_frequency_eV": 3.75, "highest_plasma_frequency_eV": 4.27, "resistivity_times_mean_free_path_along_best_axis_1e-16_ohm_m2": 20.0, "resistivity_times_mean_free_path_along_worst_axis_1e-16_ohm_m2": 23.8}, "structure": {"cell": {"a": 6.15, "c": 12.377}, "sites": [["Y", "4c", 0, 0.5, 0], ["Y", "4e", 0, 0, 0.2422], ["Sn", "2a", 0, 0, 0], ["Te", "2b", 0, 0, 0.5], ["Te", "4d", 0, 0.5, 0.25]], "relaxed_in": "r²SCAN+rVV10", "starting_structure": "a calculated one from the Alexandria database"}, "ground_state": {"method": "r²SCAN+rVV10", "program": "dft", "energy_above_hull_meV_per_atom": 0, "magnetic_order": "none"}, "notes_on_the_results": {"notes": ["The plasma frequency is 4.27 eV in the ab plane and 3.75 along c, with a root mean square of 4.10. On their own k-mesh, these sums have 0.38 states per eV and atom at the Fermi level.", "The resistivity times λ is 20.0 × 10⁻¹⁶ Ω m² in the ab plane and 23.8 along c, with a harmonic mean of 21.1."]}, "run_times": {"this_property": ["r²SCAN+rVV10 single point with band energies (8 atoms, 200 k-points, bands at 46 k-points): 18 s on 4 vCPUs (AMD EPYC).", "r²SCAN+rVV10 single point with band energies, 4 runs (8 atoms, 200 k-points): from 10 s (bands at 89 k-points) to 21 s (bands at 288 k-points) on 16 vCPUs (AMD EPYC), summing to 61 s.", "BoltzTraP2, band interpolation and Boltzmann transport, 3 runs (8 atoms, 4 bands): from 8 s (89 irreducible k-points) to 13 s (46 irreducible k-points) on 4 vCPUs (Intel Xeon), summing to 33 s.", "Together these used 20 vCPU-minutes."]}}